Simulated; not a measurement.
{"formula": "Na3Li2AgCl6", "space_group": "C2/m", "property": "orbital make-up of the electronic states", "method": {"name": "r²SCAN, with Löwdin's projections of the states", "program": "our DFT code", "known_error": "In our tests on 61 crystals, our DFT code and VASP agreed within 0.05 eV on a centre and 1 point on a share nine times in ten, but another choice of orbitals often changes a share by 10 to 60% of itself, and typically moves a centre by 0.1 eV, or by 0.3 for an early metal's d and 0.7 for a metal's p."}, "notes": ["Our DFT code projects the states on free atoms' orbitals, made orthogonal by Löwdin's method, and our own script averages over energy, so counts and shares are approximate.", "A shell's centre is the mean energy of the middle 80% of its filled states, over all its element's atoms, and its marks are the means around their 10% and 90% points. Its count includes its share of the bonds, so a formally empty shell has one too.", "Energies are from the valence-band top, and states are counted down to −12 eV, or −17 for Cl 3p. A shell may have gaps between its marks, so its centre is a mean and needn't be a level. Weight in a distant band can pull a mark far out, and the centre too.", "The shares of the highest filled and the lowest empty state are means over any states that are degenerate with them. Those within 0.3 eV can differ, since a flatter band nearby can outweigh that state.", "The remaining notes are on the crystal's structure and ground state.", "r²SCAN puts Cu's and Ag's filled d levels too high, so such a compound's gap is typically 1 to 2 eV too narrow, and can close."], "caution": "Some of these results are doubtful; see the notes after them.", "structure": {"cell": {"a": 6.689, "b": 11.58, "c": 6.67, "beta": 109.63}, "sites": [["Na", "2a", 0, 0, 0], ["Na", "4g", 0, 0.3374, 0], ["Li", "4h", 0, 0.169, 0.5], ["Ag", "2d", 0, 0.5, 0.5], ["Cl", "4i", 0.2326, 0, 0.7374], ["Cl", "8j", 0.2521, 0.3267, 0.7359]], "relaxed_in": "r²SCAN", "starting_structure": "a calculated one from the Alexandria database"}, "values": {"filled_shells": {"Ag 4d": {"electrons_per_atom": 9.9, "centre_eV": -1.47, "lower_mark_eV": -3.2, "upper_mark_eV": -0.1}, "Cl 3p": {"electrons_per_atom": 5.7, "centre_eV": -2.41, "lower_mark_eV": -3.5, "upper_mark_eV": -1.2}}, "shares_within_0.3_eV_of_the_valence_band_top_percent": {"Ag 4d": 55, "Cl 3p": 43, "the rest": 2}, "shares_within_0.3_eV_of_the_conduction_band_bottom_percent": {"Cl 3p": 7, "the rest": 93}, "shares_of_the_highest_filled_state_percent": {"Ag 4d": 51, "Cl 3p": 48, "the rest": 1}, "shares_of_the_lowest_empty_state_percent": {"Cl 3p": 4, "the rest": 96}}, "ground_state": {"method": "r²SCAN", "program": "our DFT code", "energy_above_hull_meV_per_atom": 17, "magnetic_order": "none"}, "notes_on_the_results": {"notes": ["The rest of the states lies in shells that aren't named, such as most elements' outer s, or in no orbital, as between the atoms. At the conduction-band bottom it is so large that the named shells are a poor description. Most metals' empty p shells aren't projected on, so their neighbours' counts and shares take in part of that weight."]}, "run_times": {"this_property": ["Our DFT code, r²SCAN single point with density of states (12 atoms, 100 k-points, 900-point k-mesh for the density of states): 44 s on 16 vCPUs (Intel Xeon)."]}}